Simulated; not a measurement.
{"material": "amorphous SiO₂/largely crystalline HfO₂ with an oxide layer of 75% Nb and 25% Ga", "family": "dipole layers between amorphous silica and largely crystalline hafnia", "design": {"dopant": "Ga", "codopant": "Nb", "share": 75}, "added_cations_1e14_per_cm2": {"Ga": 1.81, "Nb": 5.44}, "method": "Learned potentials made this structure. NEP89 quenched the two films, and PET-MAD relaxed them, and then, with every mass set to 25 u, melted the middle of the stack at 5000 K, held it at 3200 K for 4.5 ps, cooled it to 1400 K in 9 ps and then to 100 K, and relaxed it. r²SCAN at 500 eV (PAW, Γ point, dipole correction) then relaxed it for up to 12 steps, towards 0.12 eV/Å. Atoms tagged 0 stayed where the potentials put them, and those tagged 2 moved as one body. The undoped stacks' and crystalline oxides' values were calculated beforehand in the DFT code, with the same PAW files. A threshold shift is the vacuum step of a blank, which is the same stack with a layer of HfO₂, less this stack's.", "check_against_measurements": "This method missed its check: for six elements, differences between mean shifts were 0.32 V off, where 0.25 was allowed and predicting no change gives 0.44. That supports a large change's direction, and not its size. The other quantities are unchecked. No measured shift was compared for Ga. No measured shift was compared for Nb.", "limits": "There is no silicon channel, gate metal or fixed charge, and the layer was put at the interface by hand. The potentials have no explicit long-range electrostatics. PET-MAD's energies favour large dipoles more than r²SCAN's do, so it probably exaggerates differences between layers. The slab's free faces can set its gap. The melt's height is fixed by an assumed volume for each oxide, which the added thickness mostly repeats.", "note": "This is one small glass. Its step scatters from glass to glass by 0.6 to 1.2 V, depending on the layer, so only the mean of many is a prediction. A state's shares are as the DFT code divides it among the atoms, and another division would give other shares.", "zero_of_the_shifts": "The blank only adds HfO₂ to HfO₂, which should shift nothing, yet its vacuum step lies 0.26 ± 0.05 V from that of the stack with no layer, for an unknown cause. So the zero of these shifts is unsure by about that much, and those from the blank were mostly more negative than the measured ones. This layer's mean shift is negative from the blank and positive from the stack with no layer, so the calculation doesn't show which way it moves a threshold.", "threshold_shift_of_all_cells_V": {"mean": -0.053, "standard_error": 0.064, "cells": 125, "mean_from_the_stack_with_no_layer": 0.201}, "r2SCAN": {"vacuum_step_hafnia_less_silica_eV": -0.983, "slab_gap_eV": 2.996, "highest_filled_state_shares": {"O": 0.96, "Si": 0.0, "Hf": 0.04, "Nb": 0.0, "Ga": 0.0}, "lowest_empty_state_shares": {"O": 0.32, "Si": 0.01, "Hf": 0.03, "Nb": 0.65, "Ga": 0.0}, "threshold_shift_V": -0.635, "largest_force_left_eV_per_angstrom": 0.06, "dopants": {"Ga": {"effective_coordination_number": 3.72, "oxygen_bond_angstrom": 1.865, "share_of_its_oxygens_on_Si": 0.0, "share_of_its_oxygens_on_Hf": 1.0}, "Nb": {"effective_coordination_number": 5.29, "oxygen_bond_angstrom": 1.951, "share_of_its_oxygens_on_Si": 0.38, "share_of_its_oxygens_on_Hf": 0.54}}, "Si_O_Si_bridges": 40, "oxygens_on_one_Si": 16, "O_O_bonds": 0}, "structure_from_the_learned_potentials": {"cell_angstrom": [10.5, 10.5, 29.0], "elements": "O O O O Si O Si O O O O O Si O O Si Si Si O Si Si O O O Si O Si O O Si O O O Si O O O O O Si Si O O Si O O O O O Si Si O O O O O O Si Si O Si O O O Si Si O O Si O O Si O O Hf Hf O O O O O O O O O Hf Hf O Hf O Hf Hf Hf Hf O O Hf O Hf O O O O O O O O Hf Hf O Hf Hf Hf O O O Hf O O O O O O Hf O Hf O O O O O O Hf Hf O O O Hf O O O O Hf Hf O O Nb O O O O O O O Nb Nb O O Nb Nb O Ga Ga O Nb O O O O O", "tags": "10110000110111101011100100001110110111110001000101110100000011100101001011211212112221121211122221221211121222221122222121121111121221211112221211111111111111111111111111", "positions_angstrom": [[5.382, 7.022, 9.704], [8.443, 6.073, 7.626], [2.28, 3.816, 16.18], [5.958, 6.134, 11.905], [9.724, 2.888, 8.108], [2.887, 0.908, 7.812], [4.263, 3.494, 6.78], [10.034, 6.24, 5.616], [0.57, 8.874, 10.054], [8.772, 2.337, 12.394], [4.219, 4.968, 6.113], [9.66, 6.369, 10.175], [3.19, 1.012, 9.447], [3.331, 5.197, 10.141], [1.195, 5.88, 11.894], [7.697, 0.242, 5.637], [8.348, 9.174, 15.295], [8.454, 5.959, 5.993], [6.296, 0.754, 11.855], [1.566, 2.498, 12.916], [3.876, 3.682, 9.928], [3.634, 6.554, 7.975], [2.22, 6.694, 5.81], [9.156, 0.137, 11.131], [1.938, 1.7, 6.726], [7.77, 4.581, 5.403], [6.352, 8.117, 5.897], [4.83, 7.526, 5.753], [7.579, 4.898, 10.034], [5.706, 10.342, 10.681], [6.726, 3.885, 12.651], [3.028, 2.708, 6.024], [8.912, 8.783, 8.714], [8.853, 5.451, 9.111], [8.655, 2.882, 6.92], [9.409, 2.079, 9.548], [2.838, 3.509, 12.733], [0.69, 1.936, 11.653], [2.948, 2.397, 10.314], [9.636, 1.724, 11.152], [7.491, 9.409, 8.28], [9.236, 10.458, 5.194], [0.541, 7.594, 7.711], [2.021, 8.936, 10.785], [6.641, 9.567, 5.165], [3.904, 3.24, 8.372], [10.012, 4.357, 8.742], [6.835, 9.899, 9.633], [6.643, 8.289, 7.48], [3.814, 6.629, 9.53], [6.476, 4.694, 11.271], [1.939, 8.667, 12.377], [7.672, 0.173, 7.271], [2.922, 7.785, 10.157], [0.144, 10.117, 7.478], [0.609, 8.67, 5.31], [5.844, 3.1, 6.609], [0.024, 8.908, 8.559], [0.727, 7.261, 6.111], [7.322, 1.73, 5.085], [10.096, 6.118, 11.717], [5.263, 1.811, 14.696], [2.445, 10.42, 10.372], [1.306, 0.767, 5.554], [0.179, 10.134, 5.848], [6.013, 7.555, 11.106], [0.671, 2.4, 7.526], [5.18, 8.941, 11.407], [3.73, 6.478, 6.377], [7.495, 7.1, 5.351], [4.733, 0.626, 9.671], [7.357, 3.101, 5.992], [7.43, 4.838, 19.67], [9.965, 2.054, 20.261], [7.376, 7.226, 23.487], [1.627, 1.959, 16.023], [3.93, 8.887, 16.925], [8.524, 1.976, 23.915], [5.026, 5.756, 20.176], [8.85, 3.727, 22.102], [10.164, 2.683, 15.578], [9.211, 10.473, 15.635], [3.274, 5.472, 23.912], [0.876, 3.723, 21.909], [0.837, 8.975, 23.867], [0.15, 0.264, 19.393], [5.225, 1.609, 16.681], [8.525, 8.974, 23.915], [9.497, 3.906, 19.342], [6.125, 3.728, 21.902], [3.342, 10.078, 18.58], [5.527, 3.789, 19.494], [6.628, 2.05, 13.323], [7.376, 3.726, 23.488], [3.28, 8.979, 23.911], [6.084, 8.977, 23.856], [4.716, 8.978, 22.382], [1.498, 6.694, 16.846], [9.968, 8.976, 22.393], [3.279, 1.976, 23.911], [7.558, 8.035, 11.26], [3.596, 3.726, 22.094], [7.015, 8.062, 19.265], [9.471, 7.986, 15.14], [9.963, 9.032, 20.31], [3.6, 7.226, 22.102], [9.658, 7.431, 17.804], [4.715, 1.978, 22.381], [7.379, 0.225, 23.488], [0.835, 1.977, 23.87], [9.967, 1.977, 22.394], [2.129, 3.724, 23.492], [7.082, 9.66, 18.133], [8.909, 5.168, 15.294], [8.848, 7.229, 22.096], [6.079, 5.477, 23.859], [2.129, 7.226, 23.492], [6.126, 7.224, 21.9], [0.878, 7.229, 21.908], [9.95, 5.692, 20.246], [3.599, 0.229, 22.095], [7.672, 9.411, 13.776], [3.481, 6.463, 14.524], [2.134, 0.226, 23.493], [0.73, 6.415, 14.489], [0.343, 7.439, 19.498], [7.1, 0.908, 16.721], [8.803, 0.147, 18.434], [4.553, 2.221, 20.321], [0.832, 5.48, 23.86], [1.47, 9.15, 18.733], [8.522, 5.479, 23.911], [4.713, 5.476, 22.384], [2.457, 2.857, 20.267], [6.083, 1.979, 23.855], [8.509, 2.939, 17.935], [1.889, 8.785, 15.263], [2.135, 5.245, 13.493], [2.06, 6.363, 19.497], [8.852, 0.226, 22.102], [0.878, 0.225, 21.912], [6.127, 0.225, 21.902], [2.053, 4.912, 17.85], [9.963, 5.479, 22.387], [1.816, 1.439, 14.102], [7.919, 2.537, 14.823], [0.762, 8.398, 13.869], [10.232, 9.842, 13.372], [9.871, 7.615, 12.39], [10.348, 4.956, 17.56], [3.222, 1.097, 16.97], [9.206, 5.062, 12.538], [1.077, 3.606, 19.078], [3.823, 6.305, 17.575], [9.199, 3.772, 14.086], [8.734, 9.2, 12.219], [3.494, 4.043, 19.045], [7.252, 8.745, 16.376], [8.941, 1.566, 16.719], [10.09, 6.389, 16.312], [5.326, 0.17, 18.308], [3.785, 6.977, 19.429], [6.88, 6.55, 20.162], [0.634, 3.732, 13.611], [3.157, 7.437, 16.129], [4.095, 8.708, 19.911], [0.346, 1.191, 17.468], [5.35, 3.74, 10.568], [5.634, 3.238, 17.648], [2.178, 1.027, 19.579]]}, "structure_after_r2SCAN": {"cell_angstrom": [10.5, 10.5, 29.0], "elements": "O O O O Si O Si O O O O O Si O O Si Si Si O Si Si O O O Si O Si O O Si O O O Si O O O O O Si Si O O Si O O O O O Si Si O O O O O O Si Si O Si O O O Si Si O O Si O O Si O O Hf Hf O O O O O O O O O Hf Hf O Hf O Hf Hf Hf Hf O O Hf O Hf O O O O O O O O Hf Hf O Hf Hf Hf O O O Hf O O O O O O Hf O Hf O O O O O O Hf Hf O O O Hf O O O O Hf Hf O O Nb O O O O O O O Nb Nb O O Nb Nb O Ga Ga O Nb O O O O O", "tags": "10110000110111101011100100001110110111110001000101110100000011100101001011211212112221121211122221221211121222221122222121121111121221211112221211111111111111111111111111", "positions_angstrom": [[5.395, 7.046, 9.674], [8.443, 6.073, 7.626], [2.128, 4.172, 15.722], [5.893, 6.152, 11.896], [9.724, 2.888, 8.108], [2.887, 0.908, 7.812], [4.263, 3.494, 6.78], [10.034, 6.24, 5.616], [0.611, 8.92, 10.031], [8.744, 2.357, 12.254], [4.219, 4.968, 6.113], [9.769, 6.432, 10.066], [3.239, 1.018, 9.421], [3.398, 5.19, 10.139], [1.25, 5.965, 11.927], [7.697, 0.242, 5.637], [8.242, 9.306, 15.092], [8.454, 5.959, 5.993], [6.22, 0.827, 11.742], [1.493, 2.601, 12.743], [3.952, 3.684, 9.94], [3.634, 6.554, 7.975], [2.22, 6.694, 5.81], [9.161, 0.151, 10.973], [1.938, 1.7, 6.726], [7.77, 4.581, 5.403], [6.352, 8.117, 5.897], [4.83, 7.526, 5.753], [7.598, 4.991, 10.016], [5.687, 10.338, 10.622], [6.89, 4.007, 12.666], [3.028, 2.708, 6.024], [8.914, 8.777, 8.709], [8.89, 5.487, 9.095], [8.655, 2.882, 6.92], [9.328, 2.075, 9.47], [2.78, 3.603, 12.662], [0.678, 1.988, 11.464], [3.078, 2.372, 10.351], [9.612, 1.736, 11.046], [7.491, 9.409, 8.28], [9.236, 10.458, 5.194], [0.541, 7.594, 7.711], [2.062, 8.964, 10.754], [6.641, 9.567, 5.165], [3.904, 3.24, 8.372], [10.012, 4.357, 8.742], [6.877, 9.873, 9.658], [6.643, 8.289, 7.48], [3.831, 6.63, 9.525], [6.535, 4.767, 11.266], [1.986, 8.762, 12.35], [7.672, 0.173, 7.271], [2.934, 7.782, 10.15], [0.144, 10.117, 7.478], [0.609, 8.67, 5.31], [5.844, 3.1, 6.609], [0.024, 8.908, 8.559], [0.727, 7.261, 6.111], [7.322, 1.73, 5.085], [10.183, 6.205, 11.617], [5.111, 2.003, 14.45], [2.508, 10.438, 10.358], [1.306, 0.767, 5.554], [0.179, 10.134, 5.848], [6.004, 7.564, 11.089], [0.671, 2.4, 7.526], [5.184, 8.957, 11.39], [3.73, 6.478, 6.377], [7.495, 7.1, 5.351], [4.772, 0.562, 9.524], [7.357, 3.101, 5.992], [7.342, 5.042, 19.324], [9.885, 2.248, 19.926], [7.277, 7.422, 23.135], [1.512, 2.2, 15.8], [3.873, 9.19, 16.651], [8.425, 2.172, 23.563], [4.936, 5.94, 19.853], [8.751, 3.924, 21.75], [10.063, 2.884, 15.383], [9.157, 10.557, 15.481], [3.175, 5.668, 23.56], [0.777, 3.919, 21.557], [0.738, 9.172, 23.516], [0.059, 0.448, 19.091], [5.135, 1.793, 16.43], [8.426, 9.17, 23.563], [9.409, 4.084, 19.024], [6.026, 3.924, 21.55], [3.27, 10.336, 18.353], [5.456, 3.988, 19.155], [6.564, 2.118, 13.191], [7.278, 3.922, 23.136], [3.181, 9.176, 23.559], [5.985, 9.174, 23.504], [4.617, 9.174, 22.03], [1.352, 6.967, 16.753], [9.869, 9.173, 22.041], [3.18, 2.173, 23.559], [7.562, 7.963, 11.217], [3.496, 3.922, 21.742], [6.902, 8.265, 18.988], [9.314, 8.088, 14.864], [9.886, 9.196, 19.964], [3.501, 7.423, 21.75], [9.498, 7.617, 17.532], [4.616, 2.174, 22.029], [7.28, 0.421, 23.136], [0.736, 2.174, 23.518], [9.868, 2.173, 22.042], [2.03, 3.921, 23.14], [6.97, 9.863, 17.88], [8.777, 5.293, 15.029], [8.75, 7.425, 21.745], [5.98, 5.673, 23.507], [2.03, 7.422, 23.14], [6.027, 7.421, 21.548], [0.779, 7.425, 21.556], [9.867, 5.878, 19.9], [3.5, 0.425, 21.743], [7.602, 9.611, 13.573], [3.375, 6.704, 14.416], [2.035, 0.422, 23.141], [0.645, 6.545, 14.406], [0.286, 7.624, 19.154], [6.97, 1.009, 16.42], [8.688, 0.343, 18.182], [4.457, 2.426, 19.968], [0.733, 5.677, 23.508], [1.435, 9.341, 18.451], [8.423, 5.675, 23.559], [4.614, 5.672, 22.032], [2.38, 3.083, 19.927], [5.984, 2.175, 23.503], [8.379, 3.055, 17.69], [1.676, 9.012, 15.202], [2.114, 5.269, 13.605], [1.988, 6.486, 19.278], [8.753, 0.422, 21.75], [0.779, 0.421, 21.56], [6.028, 0.422, 21.55], [1.983, 5.149, 17.559], [9.864, 5.676, 22.035], [1.708, 1.542, 13.948], [7.855, 2.556, 14.67], [0.705, 8.53, 13.737], [10.176, 9.955, 13.206], [9.902, 7.714, 12.248], [10.211, 5.107, 17.271], [3.121, 1.395, 16.758], [9.183, 5.171, 12.323], [1.011, 3.77, 18.683], [3.73, 6.582, 17.359], [9.077, 3.893, 13.856], [8.7, 9.248, 12.072], [3.426, 4.235, 18.67], [7.128, 8.878, 16.147], [8.814, 1.714, 16.444], [9.944, 6.546, 16.075], [5.235, 0.408, 18.092], [3.677, 7.195, 19.217], [6.798, 6.738, 19.84], [0.502, 3.801, 13.377], [3.031, 7.73, 15.971], [4.016, 8.929, 19.659], [0.267, 1.342, 17.185], [5.425, 3.738, 10.615], [5.585, 3.443, 17.313], [2.074, 1.254, 19.299]]}, "run_times": ["melt and quench of 2 cells with the learned potential PET-MAD, 64 runs (170 atoms): 2,083 to 6,668 s each on 4 vCPUs (AMD EPYC, Intel Xeon).", "r²SCAN relaxation, 128 runs (170 atoms): 102 to 1,479 s each on 16 vCPUs (AMD EPYC, Intel Xeon).", "HSE06 single point, 4 runs (170 atoms): 487 to 857 s each on 16 vCPUs (AMD EPYC, Intel Xeon)."]}